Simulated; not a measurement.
{"formula": "LaSbO4", "space_group": "C2/c", "property": "lattice thermal conductivity", "of": {"temperature_K": 300}, "method": {"name": "the phonons' Boltzmann equation with three-phonon, four-phonon and isotope scattering, and wave-like tunnelling between branches, on forces from r²SCAN", "program": "The DFT code, phono3py 4.13 and FourPhonon 1.3, with our own scripts for the force constants", "known_error": "In our test of r²SCAN near 300 K on 44 crystals that are bonded in three dimensions, it lay typically 13% above single crystals' measured values and 50% above polycrystals', and one in ten was off by a factor of 2."}, "notes": ["The crystal is taken as perfectly ordered, and any mixing of its elements on one kind of site, as in a solid solution, would usually lower the conductivity, and greatly if their masses differ widely.", "The conductivity is a mean over directions, for the perfect lattice as it is at 0 K, whether or not that survives to this temperature.", "The force constants were fitted to the forces in 118 randomly displaced supercells, with Born charges found by perturbation theory with r²SCAN.", "The strongest bonds set the cubic forces' share, which says little of a loosely held atom.", "The carriers' medians are weighted by the heat that each mode carries, and that of the free path needn't be the product of the other two. These medians follow whichever modes still carry the heat, so more scattering can raise them.", "Branches are counted from the lowest at each wavevector.", "The phonons' mesh has 770 wavevectors, and a listed mode's share of the heat is that of all its equivalent wavevectors together. The modes nearest Γ also stand for the longer waves that the mesh misses, so their shares, and those of the lowest frequencies, depend on the mesh.", "Tunnelling between branches is in the conductivity, and is left out of the shares of the heat and of the medians.", "An element's sites are numbered in the order in which the structure lists them.", "Wavevectors q are in the reciprocal axes of the conventional cell. After ≡ comes the shortest equivalent one.", "The values leave out spin–orbit coupling.", "The remaining notes are on the crystal's structure and ground state.", "The gap in r²SCAN is typically 20 to 30% too narrow, by our tests."], "caution": "The crystal's structure or ground state is in some doubt; see the notes after the results.", "structure": {"cell": {"a": 7.2, "b": 11.349, "c": 5.107, "beta": 126.56}, "sites": [["La", "4e", 0, 0.1436, 0.25], ["Sb", "4e", 0, 0.587, 0.25], ["O", "8f", 0.1506, 0.2959, 0.664], ["O", "8f", 0.2143, 0.4666, 0.2128]], "relaxed_in": "r²SCAN", "starting_structure": "a calculated one from the Alexandria database"}, "values": {"conductivity_W_per_m_K": 7.2, "conductivity_by_axis_W_per_m_K": {"a": 8.5, "b": 6.1, "c": 8.6}, "principal_conductivities_W_per_m_K": [6.1, 6.2, 9.2], "isotopically_pure_conductivity_W_per_m_K": 7.2, "conductivity_in_100_nm_grains_W_per_m_K": 4.7, "conductivity_by_axis_within_one_100_nm_grain_W_per_m_K": {"a": 5.6, "b": 4.0, "c": 5.5}, "frequency_below_which_heat_is_carried_in_100_nm_grains_cm-1": {"50%": 82, "90%": 290}, "percent_of_heat_by_the_lowest_three_branches_in_100_nm_grains": 64, "lattice_thermal_diffusivity_mm2_per_s": 3.1, "isochoric_heat_capacity_MJ_per_m3_K": 2.31, "heat_carriers": {"median_free_path_nm": 44, "median_speed_km_per_s": 3.0, "median_lifetime_ps": 12, "percent_of_heat_capacity_that_carries_half_the_heat": 0.95}, "frequency_below_which_heat_is_carried_cm-1": {"50%": 64, "90%": 184}, "percent_of_heat_by_frequency_cm-1": {"0 to 50": 37, "50 to 100": 39, "100 to 150": 12, "150 to 200": 3, "200 to 250": 2, "250 to 300": 1, "300 to 350": 1, "350 to 400": 1, "over 400": 4}, "percent_of_heat_by_branch": {"1": 23, "2": 26, "3": 27, "4": 5, "5": 3, "6": 3, "7 to 36": 14}, "modes_that_carry_the_most_heat": [{"branch": 3, "at": "q = (1/7, 0, −1/11)", "equivalent_wavevectors": 2, "frequency_cm-1": 46, "speed_km_per_s": 6.3, "lifetime_ps": 44, "percent_of_heat": 3.0}, {"branch": 3, "at": "q = (0, 1/5, 0)", "equivalent_wavevectors": 2, "frequency_cm-1": 30, "speed_km_per_s": 5.1, "lifetime_ps": 74, "percent_of_heat": 2.8}, {"branch": 3, "at": "q = (0, 0, 1/11)", "equivalent_wavevectors": 2, "frequency_cm-1": 43, "speed_km_per_s": 5.7, "lifetime_ps": 41, "percent_of_heat": 2.5}, {"branch": 1, "at": "q = (1/7, 1/5, −1/11)", "equivalent_wavevectors": 4, "frequency_cm-1": 29, "speed_km_per_s": 3.0, "lifetime_ps": 78, "percent_of_heat": 2.1}, {"branch": 2, "at": "q = (1/7, 0, −1/11)", "equivalent_wavevectors": 2, "frequency_cm-1": 25, "speed_km_per_s": 3.5, "lifetime_ps": 94, "percent_of_heat": 2.0}, {"branch": 3, "at": "q = (1/7, 1/5, −1/11)", "equivalent_wavevectors": 4, "frequency_cm-1": 54, "speed_km_per_s": 5.8, "lifetime_ps": 18, "percent_of_heat": 1.7}, {"branch": 1, "at": "q = (0, 0, 1/11)", "equivalent_wavevectors": 2, "frequency_cm-1": 23, "speed_km_per_s": 3.2, "lifetime_ps": 90, "percent_of_heat": 1.7}, {"branch": 3, "at": "q = (0, 1/5, 1/11)", "equivalent_wavevectors": 4, "frequency_cm-1": 55, "speed_km_per_s": 5.6, "lifetime_ps": 18, "percent_of_heat": 1.7}], "heat_capacity_weighted_anharmonic_linewidth_percent_of_frequency": 1.7, "cubic_forces_at_classical_thermal_displacements_percent_of_harmonic": 14, "four_phonon_percent_of_heat_carrying_phonons_scattering": 4, "tunnelling_percent_of_conductivity": 4}, "ground_state": {"method": "r²SCAN", "program": "dft", "energy_above_hull_meV_per_atom": 43, "magnetic_order": "none"}, "notes_on_the_results": {"notes": ["The direction of the lowest principal value lies along b.", "The conductivity would be 4% higher without four-phonon scattering, and unchanged in the relaxation-time approximation.", "Our own correction for the longest sound waves, which phono3py's mesh samples poorly, gives 13% of the conductivity.", "The grains' walls are taken to scatter every phonon. The conductivity in grains includes 0.30 W/(m K) of tunnelling, which was calculated again with the walls' scattering added to the modes' widths. The values by axis within one grain include tunnelling.", "Tunnelling isn't calculated again for the mean values without four-phonon scattering and with one isotope of each element, but is held at 0.30 W/(m K).", "By the fitted force constants, the lowest optical mode at Γ is 97 cm⁻¹, with 82% of its kinetic energy on La and 13% on Sb; and the lowest mode of the waves that double the cell, at the zone-boundary point q = (1, 0, 0) ≡ (0, 1, 0), is 73 cm⁻¹, moving the atoms mostly along a, with 60% of its kinetic energy on La, 27% on Sb and 14% on O (12% on O1). A mode can be low because its atoms are heavy, so these shares needn't show which atom is held most loosely.", "A separate calculation of its harmonic spectrum, by frozen waves, found no imaginary mode at its own wavevectors.", "The remaining notes are on the crystal's structure and ground state.", "The crystal lies 43 meV per atom above another structure of this formula, one from the Materials Project in space group P2_1/c."]}, "run_times": {"this_property": ["Drawing of randomly displaced supercells: 2 s on 4 vCPUs (AMD EPYC).", "r²SCAN single point, 28 runs: from 4 s (60 atoms, 6 k-points) to 23 s (60 atoms, 2×2×2 k-mesh) on 16 vCPUs, summing to 5.5 min.", "r²SCAN single point, 94 runs: from 13 s (36 atoms, 4 k-points) to 47 s (48 atoms, 2×2×2 k-mesh) on 4 vCPUs (Intel Xeon), summing to 48 min.", "r²SCAN DFPT permittivity and Born charges with their ground state (12 atoms, 60 k-points, further k-points of its own for the field's response): 11 s on 16 vCPUs (Intel Xeon).", "phono3py and FourPhonon, phonon Boltzmann transport with three-phonon scattering and randomly sampled four-phonon processes, after a fit of force constants to given forces (12 atoms, 770 three-phonon q-points): 2.7 min on 16 vCPUs (AMD EPYC).", "Together these used 5.4 vCPU-hours."]}}